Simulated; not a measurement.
{"subject": "Diffusion of one Co adatom on Ti(0001) under 1.5% of biaxial compression", "series": ["Adatoms on Ti(0001) under 1.5% of biaxial compression, in which the adatom changes", "Co adatoms on Ti(0001), under strain, in which the biaxial strain changes"], "substrate": "The cell has Ti₆₄ and one adatom, in 11.43 × 11.43 Å at 60°, and is 22.2 Å high. It was cut from the hcp crystal (a = 2.901 Å in PBEsol, and r²SCAN+rVV10's c/a of 1.580), with close-packed rows along x, and its lowest 32 atoms are held. In PBEsol the slab's moments of over 0.3 μB are all parallel. The clean slab was relaxed in each semilocal method, also from one random shake, which found nothing lower by over 0.02 eV. No other reconstruction was tried, whatever the real face does.", "method": {"PBEsol": "Plane-wave PAW in the DFT code, with a cutoff of 420 eV (the middle of a smooth one), 3 × 3 k-points centred on Γ, Gaussian smearing of 0.15 eV extrapolated to zero, and a dipole correction. Spin is collinear, with a free moment. Each site and saddle is converged to 0.03 eV/Å on DFT's own forces, and each saddle's DFT curvature along its path is negative or nearly zero, unless a doubt says otherwise. Forces had an SCF tolerance of 1e-6 eV an atom, which is looser than the default. Each energy had the default, and the program's search for lower electronic states. In a magnetic slab that search keeps the order of the slab's moments.", "r²SCAN+rVV10": "Converged in the same way at its own lattice constant (+0.9%), with a cutoff of 510 eV. Its points began at PBEsol's, and it had no search of its own for other sites or paths.", "RPBE": "Converged in the same way at its own lattice constant (+2.3%), with a cutoff of 420 eV. Its points began at PBEsol's, and it had no search of its own for other sites or paths.", "search": "The learned potential PET-OMat-S v1.0.0 and then PET-OMAD-S v1.0.0, corrected to this case's 11 PBEsol points, proposed the structures. From 6 unlike places it found 1 site and traced 1 path between sites, and 1 exchange with one surface atom, of which DFT followed the lowest if it came within about 0.6 eV of the hops. Every energy here is DFT's, but which sites a saddle joins, and the stability of each point in other directions, rest on that corrected potential. An exchange that DFT didn't follow can still end far below the adatom's lowest site.", "left_out": "The energies have no zero-point or thermal part, and no spin–orbit coupling. The cell is neutral, and the surface has no defects but those named."}, "known_errors": ["No measurement on a strained, capped, alloyed or partly covered metal was compared. Against 87 measured barriers on flat faces, mostly of metals, r²SCAN+rVV10's median error is 26% (0.08 eV), more often too high than too low, which misses our mark of 20%. Between cases that share an adatom or a substrate and differ by over 0.1 eV, it has the right order in 169 of 186 pairs, with a mean error of 47% of the mean difference. The measurements have errors too, and those of different laboratories sometimes differ severalfold. On the 67 that all three have, the median errors are 25% in r²SCAN+rVV10, 26% in PBEsol and 19% in RPBE.", "Against 26 measured adsorption energies of metal atoms, nearly all on metals, r²SCAN+rVV10's median error is 26% (0.53 eV; always guessing the measured median gives 15%), and it binds too strongly in 21. That misses our mark of 10%.", "A harder search from other starts, begun on another potential, was made for 24 random cases of this sort. It changed none of 31 barriers by over 0.03 eV, and 2 more had a value in only one of the searches. Rearranged structures are only met by chance, and it met one over 0.1 eV below the usual search's lowest in 1 of those cases. In one its lowest site was 1.6 eV (20%) higher.", "In 15 random cases on flat metals, two more layers with a finer k-mesh and more vacuum changed barriers by a mean of 0.01 eV (2% of their mean size) and at most 0.03 eV, and adsorption energies by a mean of 0.04 eV (1% or less of their mean size) and at most 0.14 eV. In 1 case the larger cell gave no barrier. In one more the two cells' lowest sites were unlike structures, 2.8 eV apart.", "In 11 random cases on flat metals, a wider cell changed barriers by a mean of 0.01 eV (3% of their mean size) and at most 0.07 eV, and adsorption energies by a mean of 0.04 eV (1% of their mean size) and at most 0.11 eV. In one more the two cells' lowest sites were unlike structures, 1.1 eV apart."], "meanings": "An adsorption energy is from the clean slab and the free atom, and is negative where the atom binds. A barrier for hopping is the highest saddle on the lowest route that was found from the adatom's lowest site to a copy of it, less that site's energy. A structure counts as rearranged, and not as a site, if an atom of the slab has left its place, or if the adatom lies over 2 Å below where it would touch the slab from above (by covalent radii).", "doubts": ["Some of these results are doubtful; see the notes after them."], "energies_eV": {"barrier for hopping, in the easiest direction": {"PBEsol": 0.279, "r²SCAN+rVV10": 0.081, "RPBE": 0.222}, "adsorption energy": {"PBEsol": -5.811, "r²SCAN+rVV10": -4.188, "RPBE": -4.351}}, "agreement_between_methods": ["The barrier for hopping spans 0.198 eV among these 3 methods, or 102% of their mean size.", "The adsorption energy spans 1.623 eV among these 3 methods, or 34% of their mean size.", "They agree on the sign of each energy that more than one of them gives."], "rates_per_second": {"about": "At 25, 100, 250 and 400 °C, for crossing one copy of that saddle from the site that its barrier counts from, by transition-state theory with no tunnelling or recrossing. Every method takes PBEsol's prefactors, which treat the adatom alone, on a held slab, as a quantum harmonic oscillator. The prefactors haven't been checked against measurements, and an error of 0.1 eV in a barrier changes a rate 49-fold at 25 °C and 5.6-fold at 400 °C.", "hopping, in the easiest direction": {"prefactor": "2.8e12, 2.8e12, 2.8e12, 2.8e12 (from vibrations of 3.0, 3.0 and 7.4 THz at the site, and 3.3 and 7.2 THz across the saddle)", "note": "The barrier is under 3 kT from 100 °C in r²SCAN+rVV10. The motion is then no longer by separate hops, and the rate is only a scale.", "PBEsol": "5.5e7, 4.8e8, 5.8e9, 2.3e10", "r²SCAN+rVV10": "1.2e11, 2.3e11, 4.7e11, 7.0e11", "RPBE": "5.0e8, 2.8e9, 2.0e10, 6.1e10", "fastest_over_slowest": "2.2e3, 4.7e2, 81, 30"}}, "routes_in_PBEsol": {"barrier for hopping, in the easiest direction": "Routes of this height span the whole plane. On the corrected potential one of them has 1 move, of 2.9 Å, and advances by (2.9, 0.0) Å."}, "sites_and_saddles_in_PBEsol": {"lowest site": {"place": "an fcc hollow (above no atom of the second layer)", "nearest_neighbours_A": "1 Ti at 2.26, 2 Ti at 2.27", "height_over_the_clean_slab's_outermost_atom_A": 1.5, "most_displaced_atom_of_the_slab": "Ti, by 0.14 Å", "adatom's_Hirshfeld_moment_muB_along_the_top_layer's": -0.01, "change_in_the_work_function_eV": -0.09, "atoms_around_the_adatom_A": "Co 0.00 0.00 0.00; Ti -1.41 0.81 -1.58; Ti 1.41 0.81 -1.58; Ti 0.00 -1.63 -1.58; Ti 0.00 3.21 -1.39; Ti -2.78 -1.61 -1.39; Ti 2.79 -1.61 -1.39; Ti 0.00 1.68 -3.75; Ti -1.45 -0.84 -3.75; Ti 1.46 -0.84 -3.74"}, "saddle of the hop": {"energy_over_the_lowest_site_eV": 0.279, "place": "0.4 Å from an hcp hollow (above an atom of the second layer)", "nearest_neighbours_A": "1 Ti at 2.16, 2 Ti at 2.36", "height_over_the_clean_slab's_outermost_atom_A": 1.53, "most_displaced_atom_of_the_slab": "Ti, by 0.24 Å", "adatom's_Hirshfeld_moment_muB_along_the_top_layer's": -0.04, "change_in_the_work_function_eV": -0.08, "adatom's_rough_share_of_the_motion_along_the_path": 0.72, "atoms_around_the_adatom_A": "Co 0.00 0.00 0.00; Ti 0.00 1.23 -1.77; Ti -1.36 -1.24 -1.48; Ti 1.36 -1.24 -1.48; Ti -2.80 1.21 -1.35; Ti 2.80 1.21 -1.35; Ti 0.00 -0.53 -3.84; Ti 0.00 -3.78 -1.53"}}, "clean_surface": {"work_function_eV": {"PBEsol": 4.54, "r²SCAN+rVV10": 4.06, "RPBE": 4.06}, "top_layer's_d_band_centre_from_the_Fermi_level_eV": {"PBEsol": {"Ti": 1.08}}, "largest_Hirshfeld_moment_of_an_atom_muB": {"PBEsol": 0.66, "r²SCAN+rVV10": 1.59, "RPBE": 1.11}}, "free_atom": {"moment_muB": {"PBEsol": 3.0, "r²SCAN+rVV10": 3.0, "RPBE": 3.0}}, "notes_on_the_results": {"doubts": ["For the lowest site, saddle of the hop and clean slab, the program warned in PBEsol that it couldn't confirm the electronic state as the lowest.", "The methods give the adatom unlike spins at its lowest site, with 0.0 μB in PBEsol, 1.5 μB in r²SCAN+rVV10 and 0.3 μB in RPBE."]}, "run_times": ["r²SCAN+rVV10 relaxation of a bulk metal in the DFT code (2 atoms): 12 s on 8 vCPUs (AMD EPYC).", "r²SCAN+rVV10 relaxation of a clean slab (64 atoms): 1,261 s on 16 vCPUs (AMD EPYC).", "PBEsol relaxation of a bulk metal in the DFT code (2 atoms): 9 s on 8 vCPUs (AMD EPYC).", "PBEsol relaxation of a clean slab, 2 runs (64 atoms): 81 to 819 s each on 16 vCPUs (AMD EPYC, Intel Xeon).", "search for sites and paths on the learned potential PET-OMat-S v1.0.0 (65 atoms): 258 s on 8 vCPUs (AMD EPYC).", "PBEsol single points that steer the search in the DFT code, 4 runs (65 atoms): 17 to 26 s each on one H100.", "search for sites and paths on the learned potential PET-OMAD-S v1.0.0, corrected to the DFT points so far, 3 runs (65 atoms): 69 to 283 s each on 8 vCPUs (AMD EPYC).", "PBEsol points that settle a minimum, and its search for lower states, in the DFT code (65 atoms): 62 s on one H100.", "PBEsol points that settle a saddle, and its search for lower states, in the DFT code (65 atoms): 49 s on one H100.", "PBEsol single point of a clean slab, with the search for lower states, in the DFT code (64 atoms): 470 s on 16 vCPUs (AMD EPYC).", "PBEsol states of a free atom in the DFT code (1 atoms): 26 s on 8 vCPUs (AMD EPYC).", "PBEsol single points for the adatom's vibrations in the DFT code, 2 runs (65 atoms): 32 to 33 s each on one H100.", "r²SCAN+rVV10 single point of a clean slab, with the search for lower states, in the DFT code (64 atoms): 34 s on one H100.", "r²SCAN+rVV10 states of a free atom in the DFT code (1 atoms): 152 s on 8 vCPUs (AMD EPYC).", "r²SCAN+rVV10 points that settle a minimum, and its search for lower states, in the DFT code (65 atoms): 60 s on one H100.", "r²SCAN+rVV10 points that settle a saddle, and its search for lower states, in the DFT code (65 atoms): 87 s on one H100.", "RPBE relaxation of a bulk metal in the DFT code (2 atoms): 9 s on 8 vCPUs (AMD EPYC).", "RPBE relaxation of a clean slab, 2 runs (64 atoms): 89 to 348 s each on 16 vCPUs (AMD EPYC, Intel Xeon).", "RPBE single point of a clean slab, with the search for lower states, in the DFT code (64 atoms): 494 s on 16 vCPUs (Intel Xeon).", "RPBE states of a free atom in the DFT code (1 atoms): 30 s on 8 vCPUs (AMD EPYC).", "RPBE points that settle a minimum, and its search for lower states, in the DFT code (65 atoms): 49 s on one H100.", "RPBE points that settle a saddle, and its search for lower states, in the DFT code (65 atoms): 62 s on one H100."]}